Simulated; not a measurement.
{"formula": "TlAuSnTe2", "space_group": "P2/c", "property": "optical response and colour of a metal", "method": {"name": "r²SCAN+rVV10", "program": "dft", "known_error": "In our tests on 21 metals, its reflectance near 633 nm missed the measured one by 4 percentage points in the median, but by 19 to 28 in copper, TiN and AuAl₂, and in an earlier test by 38 in VN."}, "notes": ["The spectrum is that of independent particles, without local fields or spin–orbit coupling. The free electrons' damping isn't calculated, but taken as 0.1 eV. The transitions between bands are smeared by 0.1 eV, and their lifetimes, which would smooth peaks and dips, are left out.", "A reflectance is a flat surface's at normal incidence, and the colour is that of its mirror reflection in daylight. They and ε are means over polarisations. The film is free-standing and has that mean ε, and the sunlight is AM1.5G. The sphere is far smaller than the wavelength, and a value for a range is a mean over photon energy.", "r²SCAN+rVV10 puts the filled d bands of Au too high, so any transitions from them begin too low, in a true metal by some tenths of an eV."], "caution": "Some of these results are doubtful; see the notes after them.", "values": {"unscreened_plasma_energy_of_free_electrons_eV": null, "polarisation_of_plasmon_and_onset": "none, as they are those of the mean ε", "lowest_plasmon_eV": null, "interband_onset_eV": null, "reflectance_percent": {"450 nm": 49, "550 nm": 48, "633 nm": 48, "650 nm": 48}, "permittivity_at_633_nm": {"ε1": 12, "ε2": 18}, "interband_ε2": {"0.5 eV": 20, "0.75 eV": 16, "1 eV": 13, "1.25 eV": 12, "1.5 eV": 15, "2 eV": 18, "3 eV": 16, "5 eV": 6.8}, "colour_CIELAB": {"L*": 75, "a*": -1, "b*": -1, "C*": 1}, "sunlight_absorbed_by_an_opaque_piece_percent": 53, "daylight_through_a_10_nm_film_percent": 22, "width_of_hyperbolic_range_eV": 0.0, "absorption_of_a_small_sphere_in_water_um2_per_um3": {"400 to 700 nm": 12, "700 to 1350 nm": 3.5}, "mean_interband_ε2_from_800_to_2500_nm": 14}, "structure": {"cell": {"a": 8.156, "b": 4.915, "c": 8.822, "beta": 113.31}, "sites": [["Tl", "2e", 0, 0.3019, 0.25], ["Au", "2b", 0.5, 0.5, 0], ["Sn", "2f", 0.5, 0.8382, 0.25], ["Te", "4g", 0.236, 0.2025, 1.0142]], "relaxed_in": "r²SCAN+rVV10", "starting_structure": "a calculated one from the Alexandria database"}, "ground_state": {"method": "r²SCAN+rVV10", "program": "dft", "energy_above_hull_meV_per_atom": 57, "magnetic_order": "none"}, "notes_on_the_results": {"notes": ["In this method it is a semimetal, whose few free carriers depend on how the Fermi level is smeared. Their plasma energy comes out about 1.1 eV (1.6 along c, 0.8 along b and 0.6 perpendicular to the bc plane), which is too rough to count as a value, and the plasmon gets none either.", "Up to 8 eV, the mean ε₂ of the transitions between bands has a local peak of 21 at 2.4 eV. It is already over 1 at 0.3 eV, the lowest energy that is looked at, so no onset is given.", "At 633 nm, depending on the polarisation, the reflectance runs from 46 to 50%, a contrast of 4 points.", "The absorption of a small sphere of it in water has no strong, clear peak between 0.5 and 5 eV, but rises to 77 μm² per μm³ by 5 eV. The sphere's plasmon needs ε₁ near −3.5 and a small ε₂.", "From 2.56 eV to 3.41 eV, ε₁ is negative for one polarisation and positive for another, and that is the widest of several such stretches. But to count as hyperbolic it has to be larger in size than ε₂ in both, and no such range is 0.05 eV wide. Within that stretch it comes nearest at 2.88 eV, where ε is −2.6 + 16i along b and 5.5 + 16i at 8° from a."]}, "run_times": {"this_property": ["r²SCAN+rVV10 single point with independent-particle optics (10 atoms, 180 k-points, 90-point k-mesh for the optics, 166 bands, k·p interpolation between the k-points): 1.8 min on 16 vCPUs (Intel Xeon)."]}}